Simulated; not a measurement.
{"formula": "Sc5TaC4", "space_group": "C2/m", "property": "relaxed structure and formation energy", "method": {"name": "r²SCAN", "program": "dft", "known_error": "On alloys and other crystals with few anions or none in our tests, it missed measured formation enthalpies by 0.05 eV per atom and volumes by 1.5% on average. Its competing phases and elements may have used any of our builds. Put on one zero, their energies agreed within 0.13 meV per atom in nine of ten, but about one magnetic run in fifty ended in another state."}, "notes": ["A learned potential took the relaxation's first steps, and DFT finished it. No distortion of lower symmetry was looked for, except any that an order of spins or orbitals brings, so the crystal may be unstable against one.", "The values with spin–orbit coupling rest on a further run, with no atom moved. All the others leave it out.", "The hull is built from a list of measured and predicted phases of these elements, in the same method. Most of those were relaxed by a learned potential and then loosely by DFT, which in a few left the potential's cell as it was.", "In our tests the cohesive energies of 22 transition metals missed by 0.4 eV per atom on average, and a compound carries its elements' errors in proportion.", "The states at the Fermi level are averaged over about 0.1 eV.", "A label such as Sc1 counts that element's sites, in the structure's order.", "The formation energy is relative to hcp Sc (ferromagnetic in r²SCAN, unlike the real metal; the moments lower that metal by about 40 meV per Sc atom), bcc Ta and graphite.", "Our list of phases has no other structure of this formula, so none was compared."], "values": {"formation_energy_eV_per_atom": -0.68, "energy_above_hull_meV_per_atom": 0, "cohesive_energy_eV_per_atom": 6.53, "band_gap_eV": 0.0, "states_at_fermi_level_per_eV_per_atom": 0.31, "unenhanced_sommerfeld_coefficient_mJ_per_K2_per_mol_of_atoms": 0.74, "density_g_per_cm3": 5.07, "volume_Å3_per_atom": 14.85, "magnetic_order": "none", "formation_energy_with_spin_orbit_eV_per_atom": -0.678, "band_gap_with_spin_orbit_eV": 0.0, "states_at_fermi_level_with_spin_orbit_per_eV_per_atom": 0.31, "dimensions_of_bonding": 3, "is_polar": false, "nearest_neighbours_Å": {"Sc–C": 2.23, "Ta–C": 2.26}, "neighbours": {"Sc1": "4 C at 2.35 Å, 10 Sc (6 at 3.26 and 4 at 3.33 Å) and 2 Ta at 3.28 Å", "Sc2": "4 C (2 at 2.25, 1 at 2.30 and 1 at 2.37 Å), 10 Sc at 3.06 to 3.51 Å and 2 Ta at 3.21 Å", "Sc3": "3 C at 2.23 Å, 10 Sc at 3.06 to 3.51 Å and 2 Ta at 3.16 Å", "Ta": "6 C (2 at 2.26 and 4 at 2.28 Å), 10 Sc (4 at 3.16, 4 at 3.21 and 2 at 3.28 Å) and 2 Ta at 3.26 Å [TaC₆ octahedron]", "C1": "5 Sc (2 at 2.23, 2 at 2.25 and 1 at 2.37 Å) and 1 Ta at 2.26 Å", "C2": "4 Sc (1 at 2.23, 1 at 2.30 and 2 at 2.35 Å) and 2 Ta at 2.28 Å"}, "lowest_mixture_of_other_formulas": [{"formula": "Sc2C", "space_group": "R-3m", "share_of_atoms": 0.6, "formation_energy_eV_per_atom": -0.579, "structure_is_by_analogy": true}, {"formula": "ScTaC2", "space_group": "R-3m", "share_of_atoms": 0.4, "formation_energy_eV_per_atom": -0.829, "structure_is_from": "OQMD"}], "energy_above_that_mixture_meV_per_atom": -1}, "structure": {"cell": {"a": 14.25, "b": 3.26, "c": 6.569, "beta": 103.22}, "sites": [["Sc", "2a", 0, 0, 0], ["Sc", "4i", 0.3334, 0, 0.6486], ["Sc", "4i", 0.3396, 0, 0.1857], ["Ta", "2c", 0, 0, 0.5], ["C", "4i", 0.1629, 0, 0.5848], ["C", "4i", 0.4994, 0, 0.7421]], "relaxed_in": "r²SCAN", "before_relaxation": {"source": "a calculated one from the Alexandria database", "space_group": "C2/m", "cell": {"a": 14.295, "b": 3.263, "c": 6.575, "beta": 103.24}, "sites": [["Sc", "2a", 0, 0, 0], ["Sc", "4i", 0.3332, 0, 0.6486], ["Sc", "4i", 0.3397, 0, 0.1848], ["Ta", "2c", 0, 0, 0.5], ["C", "4i", 0.1635, 0, 0.5858], ["C", "4i", 0.4993, 0, 0.7431]]}}, "notes_on_the_results": {"notes": ["Through its 4 C, Sc1 shares edges with 2 Sc and 2 Ta, and corners with 8 Sc (Sc–C–Sc 91 to 92°) and 4 Ta. Through its 4 C, Sc2 shares edges with 3 Sc and 2 Ta, and corners with 9 Sc (Sc–C–Sc 92 to 179°) and 1 Ta. Through its 3 C, Sc3 shares edges with 1 Sc and 2 Ta, and corners with 9 Sc (Sc–C–Sc 91 to 179°). Through its 6 C, Ta shares edges with 10 Sc and 2 Ta, and corners with 6 Sc.", "The relaxed crystal is itself among the listed phases, one from Alexandria.", "No lower state came from starting with parallel spins."]}, "run_times": {"relaxation_and_ground_state": ["The learned potential PET-MAD, first guess at the structure, which DFT may not use (10 atoms): 12 s on 4 vCPUs (AMD EPYC).", "r²SCAN single point, 3 runs (10 atoms): from 10 s (80 k-points, spin-polarised) to 20 s (240 k-points, spin-polarised, light settings) on 4 vCPUs, summing to 40 s.", "r²SCAN single point, 2 runs (10 atoms): 10 s (240 k-points, spin-polarised, light settings) and 14 s (648 k-points) on 16 vCPUs.", "r²SCAN relaxation (10 atoms, 288 k-points, 4 steps): 8 s on 16 vCPUs (AMD EPYC).", "r²SCAN single point with band energies (10 atoms, 288 k-points, bands at 404 k-points): 20 s on 4 vCPUs (AMD EPYC 9R45).", "r²SCAN single point with density of states (10 atoms, 150 k-points, 1,200-point k-mesh for the density of states): 20 s on 4 vCPUs (Intel Xeon 6975P-C).", "r²SCAN+SOC single point with density of states (10 atoms, 150 k-points, 1,200-point k-mesh for the density of states): 22 s on 16 vCPUs (AMD EPYC).", "Together these used 21 vCPU-minutes."]}}